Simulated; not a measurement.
{"formula": "Ba2ScTaO6", "space_group": "Fm-3m", "property": "elastic stiffness", "method": {"name": "r²SCAN, from the stresses under strains of about 1% with the atoms relaxed, at 0 K", "program": "dft", "known_error": "In our tests of r²SCAN on semiconductors and insulators without moments, the bulk modulus was typically 6% from the measured one (167 crystals), and the shear modulus 4%, mostly too high (57)."}, "notes": ["The constants are the independent ones, in Voigt's notation.", "The first three moduli are a polycrystal's, as Hill's means of Reuss's and Voigt's bounds, and they give the sound speeds and the Debye temperature. The hydrostatic bulk modulus is a single crystal's, in the limit of zero pressure. The minimum conductivity is Cahill's estimate of what vibrations alone would carry in the same solid fully disordered, at high temperature, and isn't the crystal's.", "An elastically stable crystal can still have unstable vibrations.", "The values leave out spin–orbit coupling.", "The remaining notes are on the crystal's structure and ground state.", "In a wide-gap oxide of Ti, V, Nb, Ta, Mo or W, the gap in r²SCAN is typically 0 to 15% below the measured edge of absorption, by our tests."], "values": {"bulk_modulus_GPa": 163, "shear_modulus_GPa": 103, "young_modulus_GPa": 255, "poisson_ratio": 0.24, "elastically_stable": true, "elastic_constants_GPa": {"C11": 302, "C12": 93.7, "C44": 102}, "density_g_per_cm3": 7.09, "hydrostatic_bulk_modulus_GPa": 163, "bulk_modulus_bounds_GPa": [163, 163], "shear_modulus_bounds_GPa": [103, 103], "universal_anisotropy_index": 0.0, "bulk_over_shear_modulus": 1.58, "young_moduli_along_x_y_z_GPa": [257, 257, 257], "linear_compressibilities_along_x_y_z_per_TPa": [2.05, 2.05, 2.05], "longitudinal_sound_speed_km_per_s": 6.51, "transverse_sound_speed_km_per_s": 3.81, "mean_sound_speed_km_per_s": 4.22, "debye_temperature_K": 522, "minimum_lattice_thermal_conductivity_W_per_m_K": 1.4}, "structure": {"cell": {"a": 8.237}, "sites": [["Ba", "8c", 0.25, 0.25, 0.25], ["Sc", "4a", 0, 0, 0], ["Ta", "4b", 0.5, 0.5, 0.5], ["O", "24e", 0.2574, 0, 0]], "relaxed_in": "r²SCAN", "starting_structure": "a calculated one from the Materials Project"}, "ground_state": {"method": "r²SCAN", "program": "dft", "energy_above_hull_meV_per_atom": 0, "magnetic_order": "none"}, "run_times": {"this_property": ["r²SCAN relaxation in a fixed cell for the elastic constants, 2 runs (10 atoms, 5×5×5 k-mesh): 18 s (3 steps) and 19 s (4 steps) on 4 vCPUs (AMD EPYC)."]}}